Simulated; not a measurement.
{"formula": "Na3Bi2NpSe6", "space_group": "C2/m", "property": "refractive index and optical absorption", "method": {"name": "r²SCAN+rVV10 by independent particles, moved to HSE06's gap, without excitons, local fields, phonons or spin–orbit coupling", "program": "dft", "known_error": "In our test on PbTe, whose gap spin–orbit coupling nearly closes, this method falsely made it a solar cell of 28% efficiency."}, "notes": ["In a magnet one shift for all transitions is crude, and those within an ion's own shell, which colour many such crystals, are missing. With Bi and Np, spin–orbit coupling could lower the edge by anything from almost nothing to about 1.2 eV, and no value from this spectrum is corrected for that. If p, d or f levels of Bi and Np form a band edge, spin–orbit coupling mixes them, which can brighten a weak or forbidden transition, though not one that parity forbids, and can shrink the spread between polarisations. r²SCAN+rVV10 misplaces the f levels of Np, so the transitions from or to them are unreliable.", "Spin–orbit coupling, which is left out, splits a partly filled f shell, and may change the gap and this spectrum markedly.", "The onsets share the error of HSE06's gap. We have no test on such magnets, and in our tests on four magnetic dioxides of actinides HSE06 missed the measured gap by 0.3 eV on average.", "The remaining notes are on the crystal's structure and ground state.", "A partly filled 5f shell has several states in r²SCAN, and a calculation can end in one that is up to 0.1 eV per atom above the lowest, with another gap and another ranking of the magnetic orders.", "The ground state's moments on neptunium are the spins alone, without the orbital moments that spin–orbit coupling brings. The real moments on neptunium, and their order, may be quite different, or they may vanish.", "r²SCAN puts the filled 5f levels of neptunium too high and the empty ones too low, so the real gap may be much wider than r²SCAN's.", "The ground state's band edges weren't searched for again with spin–orbit coupling, so its gap with that may be too wide. The ground state's two gaps alone don't show whether spin–orbit coupling has inverted the bands.", "With spin–orbit coupling a gap in r²SCAN+rVV10 is usually too narrow, unless the bands are inverted, so it needn't be nearer the real one than the gap without.", "r²SCAN+rVV10 can choose the wrong magnetic order, or give one to a crystal that really has none."], "caution": "Some of these results are doubtful; see the notes after them.", "values": {"refractive_index_at_long_wavelengths": 2.73, "electronic_permittivity": 7.46, "refractive_index_at_589_nm": 2.98, "refractive_index_at_589_nm_by_polarisation": {"perpendicular to the ab plane": 2.83, "along b": 3.05, "along a": 3.06}, "birefringence_at_long_wavelengths": 0.166, "birefringence_at_589_nm": 0.223, "abbe_number": null, "onset_of_direct_absorption_at_1_per_μm_eV": 2.61, "onset_above_band_gap_eV": 0.41, "onset_of_direct_absorption_at_10_per_μm_eV": 3.63, "direct_absorption_at_589_nm_per_μm": 0, "efficiency_of_an_ideal_solar_cell_0.5_μm_thick_by_direct_absorption_percent": 10.0}, "structure": {"cell": {"a": 7.263, "b": 12.581, "c": 7.364, "beta": 109.16}, "sites": [["Na", "2a", 0, 0, 0], ["Na", "4g", 0, 0.3297, 0], ["Bi", "4h", 0, 0.1663, 0.5], ["Np", "2d", 0, 0.5, 0.5], ["Se", "4i", 0.2477, 0, 0.7431], ["Se", "8j", 0.2469, 0.3333, 0.7413]], "relaxed_in": "r²SCAN+rVV10", "starting_structure": "a calculated one from the Alexandria database"}, "ground_state": {"method": "r²SCAN+rVV10", "program": "dft", "energy_above_hull_meV_per_atom": 0, "magnetic_order": "antiferromagnetic", "kind_of_order_is_decided_in_this_method": false}, "notes_on_the_results": {"notes": ["Spin–orbit coupling takes much of r²SCAN+rVV10's gap, so this spectrum, which lacks it, may be far from the real one.", "Every transition is moved up by 0.95 eV, which makes the least direct gap 2.26 eV, as in HSE06. The band gap in HSE06 is 2.20 eV, and without phonons nothing is absorbed between the two.", "The transition across r²SCAN+rVV10's least direct gap is forbidden or nearly so: its Kane energy 2|p|²/m is under 0.01 eV. The first transition at that point whose mean Kane energy is 1 eV or more lies 1.64 eV higher.", "Direct absorption that is under 1 per μm, but can still matter in a thick piece, begins at the least direct gap of 2.26 eV.", "Some polarisation reaches 1 per μm at 2.50 eV, and at 2.64 eV all of them do, a spread of 0.14 eV. The first polarisation lies nearly perpendicular to the ab plane and the last along b, 90° apart.", "Up to 9 eV, the mean ε₂, smoothed by 0.1 eV, has peaks of 19 at 4.7 eV and 5.7 at 7.9 eV.", "The mean index rises by 0.2608 from 656 to 486 nm, for an Abbe number of 7.6, which doesn't count, since the crystal absorbs at or near those wavelengths.", "Sunlight (AM1.5G) offers 10.6 mA/cm² above the band gap of 2.20 eV, of which a film 500 nm thick on a mirror, with no reflection at its front, absorbs 5.7 by direct transitions. With only the radiative loss of a perfect absorber with that gap, a film's efficiency would be 10.0%.", "The remaining notes are on the crystal's structure and ground state.", "Its orders lie further apart than couplings of spins could put them, mostly by their fillings of the 5f orbitals, so the order is in doubt."]}, "run_times": {"this_property": ["HSE06 single point with band energies, 2 runs (24 atoms, 12 k-points, bands at 6 k-points, spin-polarised): 12 to 14 min each on 32 vCPUs (Intel Xeon).", "PBEsol+U single point, 2 runs (24 atoms, 4 k-points, spin-polarised): 23 to 92 s each on 4 vCPUs (Intel Xeon).", "PBEsol+U single point (24 atoms, 4 k-points, spin-polarised): 91 s on 16 vCPUs (Intel Xeon).", "PBEsol+U search for the lowest filling of the orbitals (24 atoms, 4 k-points, spin-polarised, light settings): 9.7 min on 4 vCPUs (Intel Xeon).", "r²SCAN+rVV10 single point with independent-particle optics, 2 runs (24 atoms, 64 k-points, spin-polarised): 3.6 min (1 k-point for the optics, 61 empty bands) and 41 min (138 empty bands, k·p interpolation between the k-points) on 16 vCPUs.", "Together these used 27 vCPU-hours."]}}